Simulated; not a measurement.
{"formula": "Ba2MgAu3Sb4", "space_group": "P-4m2", "property": "orbital make-up of the electronic states", "method": {"name": "r²SCAN+rVV10, with Löwdin's projections of the states", "program": "our DFT code", "known_error": "In our tests on 61 crystals, our DFT code and VASP agreed within 0.05 eV on a centre and 1 point on a share nine times in ten, but another choice of orbitals often changes a share by 10 to 60% of itself, and typically moves a centre by 0.1 eV, or by 0.3 for an early metal's d and 0.7 for a metal's p."}, "notes": ["Our DFT code projects the states on free atoms' orbitals, made orthogonal by Löwdin's method, and our own script averages over energy, so counts and shares are approximate.", "A shell's centre is the mean energy of the middle 80% of its filled states, over all its element's atoms, and its marks are the means around their 10% and 90% points. Its count includes its share of the bonds, so a formally empty shell has one too.", "Energies are from the Fermi level, and states are counted down to −12 eV, or −17 for Ba 5p, Sb 5s and Sb 5p. A shell may have gaps between its marks, so its centre is a mean and needn't be a level. Weight in a distant band can pull a mark far out, and the centre too.", "Densities of states are of both spins, and are converged to about 5%, except beside narrow peaks and in dips. Those at the Fermi level are averaged over about 0.1 eV, so beside a steep edge they take in its tail.", "The rest of the states lies in shells that aren't named, such as most elements' outer s, or in no orbital, as between the atoms. Most metals' empty p shells aren't projected on, so their neighbours' counts and shares take in part of that weight.", "The empty d shell of Ba is projected on for the shares, and not for the counts.", "The d shell of Ba is wide enough to take in part of the neighbours' states, so its weight at the Fermi level can be too high.", "These states are calculated without spin–orbit coupling, which would split Au 5d, Ba 5p and Sb 5p."], "values": {"filled_shells": {"Ba 5p": {"electrons_per_atom": 6.0, "centre_eV": -14.23, "lower_mark_eV": -14.3, "upper_mark_eV": -13.8}, "Au 5d": {"electrons_per_atom": 9.7, "centre_eV": -5.05, "lower_mark_eV": -6.0, "upper_mark_eV": -3.4}, "Sb 5s": {"electrons_per_atom": 1.8, "centre_eV": -9.69, "lower_mark_eV": -11.3, "upper_mark_eV": -3.7}, "Sb 5p": {"electrons_per_atom": 4.1, "centre_eV": -3.28, "lower_mark_eV": -6.4, "upper_mark_eV": -0.9}}, "states_at_the_fermi_level_per_eV_per_atom": 0.13, "mean_states_per_eV_per_atom_in_ranges_from_the_fermi_level": {"−1.5 to 0 eV": 0.32, "−0.3 to 0 eV": 0.19, "0 to 0.3 eV": 0.15, "0 to 1.5 eV": 0.37}, "shares_at_the_fermi_level_percent": {"Sb 5p": 58, "Ba 5d": 12, "Au 5d": 12, "Sb 5s": 8, "the rest": 11}, "states_at_the_fermi_level_per_eV_per_atom_of_its_element": {"Ba 5d": 0.08, "Au 5d": 0.05, "Sb 5s": 0.025, "Sb 5p": 0.19}}, "structure": {"cell": {"a": 4.834, "c": 11.521}, "sites": [["Ba", "2g", 0, 0.5, 0.2557], ["Mg", "1a", 0, 0, 0], ["Au", "1b", 0.5, 0.5, 0], ["Au", "2g", 0, 0.5, 0.6287], ["Sb", "1c", 0.5, 0.5, 0.5], ["Sb", "1d", 0, 0, 0.5], ["Sb", "2g", 0, 0.5, 0.8643]], "relaxed_in": "r²SCAN+rVV10", "starting_structure": "a calculated one from the Alexandria database"}, "ground_state": {"method": "r²SCAN+rVV10", "program": "our DFT code", "energy_above_hull_meV_per_atom": 53, "magnetic_order": "none"}, "notes_on_the_results": {"notes": ["Within 1.5 eV of the Fermi level the density of states, per eV and atom and averaged over about 0.1 eV, is highest (0.72) at +1.10 eV. Within 1.5 eV of the Fermi level it is lowest (0.13) at +0.45 eV."]}, "run_times": {"this_property": ["Our DFT code, r²SCAN+rVV10 single point with density of states, 2 runs (10 atoms, 192 k-points, 1,176-point k-mesh for the density of states): 40 to 44 s each on 16 vCPUs (AMD EPYC).", "Of these, the runs added for the analysis of the shells (methods run: r²SCAN+rVV10) used 12 vCPU-minutes.", "Of these, the runs added for the analysis of the Fermi level (methods run: r²SCAN+rVV10) used 11 vCPU-minutes.", "A calculation may also rest on runs that weren't added for it."]}}